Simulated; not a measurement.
{"formula": "Bi2FeSbO8", "space_group": "Cmmm", "property": "magnetocrystalline anisotropy and orbital moments", "method": {"name": "r²SCAN with spin–orbit coupling, by second variation with a local stand-in for r²SCAN's exchange–correlation kernel in the spins' response", "program": "dft", "known_error": "On 20 ferromagnetic metals in our tests, given their measured structures and orders, it had the measured easy direction for 15 and the anisotropy constant within a factor of two for 10, but another order can reverse its sign."}, "notes": ["These values belong to the calculated collinear order, which may well not be the real one, and another order would have others.", "The finest k-mesh has 2,048 points, with 95 empty bands and a smearing of 0.1 eV.", "An element's sites are numbered as they come in the structure.", "The remaining notes are on the crystal's structure and ground state.", "r²SCAN+U can choose the wrong magnetic order, or give one to a crystal that really has none."], "caution": "The crystal's structure or ground state is in some doubt; see the notes after the results.", "values": {"anisotropy_constant_MJ_per_m3": null}, "structure": {"cell": {"a": 6.853, "b": 6.957, "c": 6.632}, "sites": [["Bi", "4k", 0, 0, 0.2449], ["Fe", "2b", 0.5, 0, 0], ["Sb", "2c", 0.5, 0, 0.5], ["O", "4g", 0.2152, 0, 0], ["O", "4h", 0.21, 0, 0.5], ["O", "8n", 0, 0.32, 0.261]], "relaxed_in": "r²SCAN+U (U = 2.5 eV on Fe)", "starting_structure": "a calculated one from the Alexandria database"}, "ground_state": {"method": "r²SCAN+U", "program": "dft", "energy_above_hull_meV_per_atom": 124, "magnetic_order": "ferromagnetic", "kind_of_order_is_decided_in_this_method": false}, "notes_on_the_results": {"notes": ["None of the figures below is given as a value, since it is an oxide or a halide that comes out as a metal, which is often false and then spoils the anisotropy.", "Spin–orbit coupling is added to the collinear state by second variation. In r²SCAN the spin moments within atomic spheres are Bi −0.04, Fe 3.77, O2 −0.05 μB. This calculation leaves out the U, so its moments and gap differ from the ground state's. The net spin moment gives μ₀M = 0.30 T.", "The easiest direction comes out as a. Spins along b cost 0.043 meV per magnetic atom more, and along c, the hardest, 0.220. The barrier between the first two is K = 0.044 MJ/m³, to within about 0.007 from the k-points and their smearing.", "Orbital moments within atomic spheres, in second variation, with the spins along a and then along b, and positive where parallel to the atom's spin: Fe 0.022 and 0.021 μB.", "The remaining notes are on the crystal's structure and ground state.", "The magnetic order is undecided, since the lowest states are too close to rank with confidence.", "The crystal comes out as a metal with its U, which suits insulators: a U favours moments, and an order of charges or orbitals that would open a gap can be missed."]}, "run_times": {"this_property": ["r²SCAN single point with force-theorem magnetic anisotropy, 2 runs (12 atoms, 256 k-points, spin-polarised): 37 s and 67 s (2,048-point k-mesh for the non-self-consistent bands) on 16 vCPUs (AMD EPYC).", "pymatgen, Ewald sums of magnetic dipoles: 1 s on 4 vCPUs (Intel Xeon).", "Together these used 28 vCPU-minutes."]}}